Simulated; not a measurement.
{"formula": "C7H5NO5", "space_group": "P-1", "property": "band gap under pressure", "method": {"name": "r²SCAN+rVV10, from cells of slightly less and more volume with the shape and atoms relaxed, at 0 K", "program": "dft", "known_error": "In our tests of r²SCAN on nine mostly stiff crystals without moments, the gap's dE/d ln V was on average 1.0 eV from the measured one and its dE/dP 7 meV per GPa, though a soft crystal's error per GPa can be many times that."}, "notes": ["Its molecules, chains or layers are only weakly bound to one another, so the modulus, and any slope per GPa, is rough.", "The remaining notes are on the crystal's structure and ground state.", "In a crystal of molecules, the gap in r²SCAN+rVV10 was typically 35 to 45% narrower than by G₀W₀ in our tests."], "values": {"gap_slope_with_pressure_meV_per_GPa": -130, "gap_slope_with_log_volume_eV": 2.06, "least_direct_gap_slope_with_log_volume_eV": 2.12, "hydrostatic_bulk_modulus_GPa": 15.8}, "structure": {"cell": {"a": 5.031, "b": 8.6, "c": 9.19, "alpha": 61.97, "beta": 74.94, "gamma": 83.73}, "sites": [["C", "2i", 0.0637, 0.2053, 0.1983], ["C", "2i", 0.0731, 0.7085, 0.5802], ["C", "2i", 0.0989, 0.1971, 0.3471], ["C", "2i", 0.1497, 0.6911, 0.8753], ["C", "2i", 0.2478, 0.1097, 0.1171], ["C", "2i", 0.2822, 0.6044, 0.6527], ["C", "2i", 0.3209, 0.5966, 0.7985], ["H", "2i", 0.0518, 0.7424, 0.0612], ["H", "2i", 0.2606, 0.1184, 0.4047], ["H", "2i", 0.4113, 0.5286, 0.5963], ["H", "2i", 0.4808, 0.5153, 0.857], ["H", "2i", 0.4486, 0.0475, 0.8647], ["O", "2i", 0.1575, 0.194, 0.6321], ["O", "2i", 0.1949, 0.6396, 0.358], ["O", "2i", 0.1958, 0.6772, 0.0168], ["O", "2i", 0.2343, 0.1271, 0.977], ["O", "2i", 0.4238, 0.0077, 0.2018], ["N", "2i", 0.0339, 0.7181, 0.4261]], "relaxed_in": "r²SCAN+rVV10", "starting_structure": "a measured one from the Crystallography Open Database"}, "ground_state": {"method": "r²SCAN+rVV10", "program": "dft", "energy_above_hull_meV_per_atom": 349, "band_gap_eV": 2.66, "magnetic_order": "none"}, "notes_on_the_results": {"notes": ["With 2% less and more volume (steps of 0.02 in ln V), and the shape and atoms relaxed, the pressure changes by +0.34 and −0.29 GPa, which is a bulk modulus of 15.8 GPa. Each 1% of volume changes a by 0.57%, b by 0.19% and c by 0.19%, and the angles too.", "The r²SCAN+rVV10 gap changes by −42 meV when squeezed and by +40 meV when stretched, so dE/d ln V is 2.06 eV and dE/dP is −130.1 meV per GPa.", "The least direct gap changes by −43 meV when squeezed and by +41 meV when stretched, so its dE/d ln V is 2.12 eV and its dE/dP is −133.6 meV per GPa."]}, "run_times": {"this_property": ["r²SCAN+rVV10 relaxation in a fixed cell, 11 runs (36 atoms, 112 k-points): from 18 s (1 step) to 76 s (8 steps) on 16 vCPUs (Intel Xeon), summing to 7.8 min.", "r²SCAN+rVV10 single point with band energies, 3 runs (36 atoms): from 10 s (40 k-points, bands at 76 k-points) to 15 s (45 k-points, bands at 76 k-points) on 16 vCPUs (Intel Xeon), summing to 39 s.", "Together these used 2.2 vCPU-hours."]}}